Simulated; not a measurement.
{"formula": "VSeS", "space_group": "P3m1", "property": "orbital make-up of the electronic states", "method": {"name": "r²SCAN+rVV10, with Löwdin's projections of the states", "program": "our DFT code", "known_error": "In our tests on 61 crystals, our DFT code and VASP agreed within 0.05 eV on a centre and 1 point on a share nine times in ten, but another choice of orbitals often changes a share by 10 to 60% of itself, and typically moves a centre by 0.1 eV, or by 0.3 for an early metal's d and 0.7 for a metal's p."}, "notes": ["Our DFT code projects the states on free atoms' orbitals, made orthogonal by Löwdin's method, and our own script averages over energy, so counts and shares are approximate.", "A shell's centre is the mean energy of the middle 80% of its filled states, over all its element's atoms, and its marks are the means around their 10% and 90% points. Its count includes its share of the bonds, so a formally empty shell has one too.", "Energies are from the Fermi level, and states are counted down to −17 eV. A shell may have gaps between its marks, so its centre is a mean and needn't be a level. Weight in a distant band can pull a mark far out, and the centre too.", "Densities of states are of both spins, and are converged to about 5%, except beside narrow peaks and in dips. Those at the Fermi level are averaged over about 0.1 eV, so beside a steep edge they take in its tail.", "The rest of the states lies in shells that aren't named, such as most elements' outer s, or in no orbital, as between the atoms. Most metals' empty p shells aren't projected on, so their neighbours' counts and shares take in part of that weight.", "These states are calculated without spin–orbit coupling, which would split Se 4p.", "The remaining notes are on the crystal's structure and ground state.", "Without a U, r²SCAN+rVV10 can turn an insulating sulfide or selenide with moments into a metal, as r²SCAN did GaV₄S₈ in our tests, though most such metals had no gap in HSE06 either.", "r²SCAN+rVV10 can give a metal moments that are too large, or that the real one lacks, and can choose the wrong order."], "caution": "The crystal's structure or ground state is in some doubt; see the notes after the results.", "structure": {"cell": {"a": 3.333, "c": 5.948}, "sites": [["V", "1a", 0, 0, 0], ["Se", "1b", "1/3", "2/3", 0.2694], ["S", "1c", "2/3", "1/3", 0.774]], "relaxed_in": "r²SCAN+rVV10", "starting_structure": "a calculated one from the Alexandria database"}, "values": {"filled_shells": {"V 3d": {"electrons_per_atom": 3.8, "centre_eV": -2.77, "lower_mark_eV": -6.4, "upper_mark_eV": -0.6}, "Se 4p": {"electrons_per_atom": 4.3, "centre_eV": -3.29, "lower_mark_eV": -5.4, "upper_mark_eV": -1.4}, "S 3p": {"electrons_per_atom": 4.5, "centre_eV": -3.68, "lower_mark_eV": -5.4, "upper_mark_eV": -1.6}}, "states_at_the_fermi_level_per_eV_per_atom": 0.31, "mean_states_per_eV_per_atom_in_ranges_from_the_fermi_level": {"−1.5 to 0 eV": 0.41, "−0.3 to 0 eV": 0.22, "0 to 0.3 eV": 0.87, "0 to 1.5 eV": 0.7}, "shares_at_the_fermi_level_percent": {"V 3d": 80, "Se 4p": 12, "S 3p": 7, "the rest": 1}, "states_at_the_fermi_level_per_eV_per_atom_of_its_element": {"V 3d": 0.75, "Se 4p": 0.11, "S 3p": 0.067}}, "ground_state": {"method": "r²SCAN+rVV10", "program": "our DFT code", "energy_above_hull_meV_per_atom": 40, "magnetic_order": "ferromagnetic", "kind_of_order_is_decided_in_this_method": false}, "notes_on_the_results": {"notes": ["Within 1.5 eV of the Fermi level the density of states, per eV and atom and averaged over about 0.1 eV, is highest (1.17) at +0.45 eV. It stays above half of that from +0.03 to +0.97 eV. Within 1.5 eV of the Fermi level it is lowest (0.21) at +1.25 eV.", "The remaining notes are on the crystal's structure and ground state.", "The magnetic order is undecided, since the lowest states are too close to rank with confidence."]}, "run_times": {"this_property": ["Our DFT code, r²SCAN+rVV10 single point with density of states (3 atoms, 864 k-points, 5,819-point k-mesh for the density of states, spin-polarised): 25 s on 16 vCPUs (Intel Xeon)."]}}